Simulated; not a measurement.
{"formula": "MgBeS2", "space_group": "I-42d", "property": "point defect", "of": {"defect": "Li on Mg's site"}, "method": {"name": "HSE06 supercell at one k-point, with the atoms held where r²SCAN left them after a search in PBEsol, and corrected for its size", "program": "VASP 6.6.1, with our DFT code for the band gap and the permittivities, and pydefect 0.10.1 for the correction", "known_error": "Only two deep acceptors' levels were checked, which were 0.06 and 0.13 eV deeper than measured; it binds localised holes less deeply than our study in r²SCAN, by up to 2 eV in the widest gaps."}, "notes": ["Charges from +3 to −1 were calculated, in a supercell of 48 atoms whose images lie 9.9 Å apart. There, at one mean-value k-point, away from Γ, VASP relaxed 17 defect structures with PBEsol, and then, with r²SCAN, the best at each charge that the defect held. A relaxation stops, often at its first step in the second functional, once it is predicted to gain under 4 meV more in the first or 8 meV in the second, and that gain is counted. One that runs out of steps may have up to 50 meV left. The size correction (after Kumagai and Oba) uses a static permittivity of 7.1 to 7.4 by axis.", "This Li has no valence electron left to give once the defect's charge is −1, so at +1 the further holes are on the host's atoms. Only the nearest neighbours are listed, so longer bonds may be left out.", "The remaining notes are on the crystal's structure and ground state.", "The gap in r²SCAN is typically 20 to 30% too narrow, by our tests."], "caution": "Some of these results are doubtful; see the notes after them.", "structure": {"cell": {"a": 5.361, "c": 10.105}, "sites": [["Mg", "4a", 0, 0, 0], ["Be", "4b", 0, 0, 0.5], ["S", "8d", 0.2986, 0.25, 0.125]], "relaxed_in": "r²SCAN", "starting_structure": "a calculated one from the Alexandria database"}, "values": {"host_band_gap_eV": 4.18, "stable_charges": null, "transition_levels": [{"charges": "+1/-1", "above_valence_band_eV": null, "below_conduction_band_eV": null}]}, "ground_state": {"method": "r²SCAN", "program": "our DFT code", "energy_above_hull_meV_per_atom": 63, "magnetic_order": "none"}, "notes_on_the_results": {"notes": ["VASP then ran HSE06 on three of the defect's structures and on the perfect cell, with the atoms held. Those are the states that were stable in r²SCAN or might become so, and the hybrid hasn't tested any other charge. The valence-band top is the perfect cell's highest level, moved by r²SCAN's step from its k-point to the true top, and the gap of 4.2 eV is HSE06's by our DFT code.", "As the Fermi level rises through the gap, the defect's charge seems to go from +1 to −1. (+1/−1) isn't settled: at a charge of 0, the study in r²SCAN, with self-interaction taken out, traps its hole, and the hybrid binds it less than that study does, and by under 0.6 eV if at all, on a structure from that study. Whatever that state's energy, the charges +1 and −1 cross 0.73 eV above the valence-band top and 3.46 eV below the conduction-band bottom, so the acceptor level is at least that deep. The charge of +1 may not be stable at all, since the state at a charge of 0 may lie lower.", "Counting from the valence-band top, the study from r²SCAN's energies, in the same gap, has (+1/0) unsettled at 0.34 eV; (0/−1) at 1.00 eV. That study's energy at a charge of 0 isn't plain r²SCAN's, whose self-interaction tends to spread a carrier. The trapped hole's energy is taken from its orbital, as calculated in the same structure without that carrier.", "At a charge of −1, it has 4 S at 2.41 Å, where Mg had 4 S at 2.44 Å. At a charge of +1, it has 4 S at 2.34 to 2.56 Å, where Mg had 4 S at 2.44 Å, and one S atom has moved 1.3 Å off its site, and two S have formed a bond of 2.11 Å.", "With self-interaction taken out, the study in r²SCAN traps a hole 1.00 eV from the valence-band top, at a charge of 0. Methods can differ by half an eV or more on such a carrier, even on one structure.", "These further numbers aren't settled. A state at a charge of 0 isn't counted, since a carrier is bound less than in r²SCAN with its self-interaction taken out. If it is counted, then by HSE06's own states, at +1, 0 and −1, the metastable (0/−1) lies 0.52 eV above the valence-band top.", "HSE06 often makes so wide a gap too narrow, by a few tenths of an eV or, in the widest, by over 2 eV, so levels may lie further from one edge or both than is given, and one just inside the true gap may be missed."]}, "run_times": {"this_property": ["Our DFT code, r²SCAN single point (8 atoms, 75 k-points): 3 s on 4 vCPUs (Intel Xeon 6975P-C).", "Our DFT code, HSE06 single point (8 atoms, 32 k-points): 5 s on 16 vCPUs (AMD EPYC).", "Our DFT code, r²SCAN single point with band energies (8 atoms, 147 k-points, bands at 4 k-points): 3 s on 4 vCPUs (Intel Xeon 6975P-C).", "Our DFT code, r²SCAN DFPT Γ-point phonons, permittivity and Born charges with their ground state (8 atoms, 75 k-points, further k-points of its own for the field's response): 24 s on 4 vCPUs (AMD EPYC).", "pydefect, finite-size charge corrections, 24 runs: 1 to 3 s each on 4 vCPUs (AMD EPYC), summing to 48 s.", "Its runs, timed or not, include those on the perfect crystal, and the semilocal search for the defect's structures."]}}